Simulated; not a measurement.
{"formula": "SrCa2Bi2", "space_group": "P-3m1", "property": "infrared spectrum", "method": {"name": "r²SCAN+rVV10, from the harmonic vibrations at Γ and the Born charges, with the response to a field in r²SCAN", "program": "dft", "known_error": "In our tests of r²SCAN on 200 measured infrared and Raman lines of 41 crystals, half of the frequencies were within 1.6% and nine in ten within 7%, soft ones worst, but no intensity was compared with a measurement."}, "notes": ["By symmetry, the optical modes are 2A1g + 2Eg, seen in Raman spectra alone; and 2A2u + 2Eu, seen in infrared spectra alone.", "Only a few kinds of bond are examined in naming a mode's motion, so it may also stretch others.", "The lines are at their harmonic, transverse frequencies. Stability away from Γ wasn't calculated. Intensities are areas, averaged over directions and for a mole of the formula as it's written. A relative one has the largest as 100, and is null where symmetry forbids the line. Brackets give the direction of the field that is absorbed. Only the main shares of the kinetic energy are given.", "The values leave out spin–orbit coupling.", "The remaining notes are on the crystal's structure and ground state.", "Without spin–orbit coupling, the gap in r²SCAN+rVV10 of a compound of Pb, Bi or Po can be far wider than the real one, as it is in PbTe and Bi₂Te₃.", "With spin–orbit coupling a gap in r²SCAN+rVV10 is usually too narrow, so it needn't be nearer the real one than the gap without."], "values": {"infrared_active_lines": 4, "strongest_line_cm-1": 167, "its_intensity_km_per_mol": 385, "total_intensity_km_per_mol": 851, "highest_polar_longitudinal_frequency_cm-1": 188, "lines": [{"frequency_cm-1": 58, "symmetry": "Eg", "relative_intensity": null, "raman_active": true, "kinetic_energy": "Bi 92%"}, {"frequency_cm-1": 75, "symmetry": "A1g", "relative_intensity": null, "raman_active": true, "kinetic_energy": "Bi 100%"}, {"frequency_cm-1": 91, "symmetry": "Eu (⊥ c)", "relative_intensity": 44, "raman_active": false, "kinetic_energy": "Sr 85%"}, {"frequency_cm-1": 100, "symmetry": "A2u (∥ c)", "relative_intensity": 51, "raman_active": false, "kinetic_energy": "Sr 63%, Bi 26%"}, {"frequency_cm-1": 157, "symmetry": "A2u (∥ c)", "relative_intensity": 25, "raman_active": false, "kinetic_energy": "Ca 75%, Sr 22%", "motion": "stretches Ca–Bi"}, {"frequency_cm-1": 158, "symmetry": "A1g", "relative_intensity": null, "raman_active": true, "kinetic_energy": "Ca 100%", "motion": "stretches Ca–Bi"}, {"frequency_cm-1": 167, "symmetry": "Eu (⊥ c)", "relative_intensity": 100, "raman_active": false, "kinetic_energy": "Ca 85%, Bi 15%", "motion": "stretches Ca–Bi"}, {"frequency_cm-1": 183, "symmetry": "Eg", "relative_intensity": null, "raman_active": true, "kinetic_energy": "Ca 92%", "motion": "stretches Ca–Bi"}]}, "structure": {"cell": {"a": 5.196, "c": 8.036}, "sites": [["Sr", "1a", 0, 0, 0], ["Ca", "2d", "1/3", "2/3", 0.3542], ["Bi", "2d", "1/3", "2/3", 0.765]], "relaxed_in": "r²SCAN+rVV10", "starting_structure": "a calculated one from the Alexandria database"}, "ground_state": {"method": "r²SCAN+rVV10", "program": "dft", "energy_above_hull_meV_per_atom": 0, "magnetic_order": "none"}, "notes_on_the_results": {"notes": ["The Born charges, as means over directions and each element's atoms, are 2.26 for Sr, 1.75 for Ca and −2.88 for Bi."]}, "run_times": {"this_property": ["r²SCAN+rVV10 finite-difference Γ-point phonons with their ground state (5 atoms, 144 k-points): 22 s on 16 vCPUs (AMD EPYC).", "r²SCAN DFPT permittivity and Born charges with their ground state (5 atoms, 144 k-points, 486-point k-mesh for the density and further k-points of its own for the field's response): 27 s on 16 vCPUs (AMD EPYC).", "Together these used 13 vCPU-minutes."]}}